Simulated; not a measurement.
{"formula": "Au2AgIn", "space_group": "I-4m2", "property": "optical response and colour of a metal", "method": {"name": "r²SCAN", "program": "dft", "known_error": "In our tests on 21 metals, its reflectance near 633 nm missed the measured one by 4 percentage points in the median, but by 19 to 28 in copper, TiN and AuAl₂, and in an earlier test by 38 in VN."}, "notes": ["The spectrum is that of independent particles, without local fields or spin–orbit coupling. The free electrons' damping isn't calculated, but taken as 0.1 eV. The transitions between bands are smeared by 0.1 eV, and their lifetimes, which would smooth peaks and dips, are left out.", "A reflectance is a flat surface's at normal incidence, and the colour is that of its mirror reflection in daylight. They and ε are means over polarisations. The film is free-standing and has that mean ε, and the sunlight is AM1.5G. The sphere is far smaller than the wavelength, and a value for a range is a mean over photon energy.", "r²SCAN puts the filled d bands of Au and Ag too high, so any transitions from them begin too low, in a true metal by some tenths of an eV.", "The lowest plasmon is taken as the first energy at which ε₁ rises through zero with an ε₂ under 2, or under 5 if that zero is sharp."], "structure": {"cell": {"a": 4.122, "c": 8.641}, "sites": [["Au", "2a", 0, 0, 0], ["Au", "2c", 0, 0.5, 0.25], ["Ag", "2b", 0, 0, 0.5], ["In", "2d", 0, 0.5, 0.75]], "relaxed_in": "r²SCAN", "starting_structure": "a calculated one from the Alexandria database"}, "values": {"unscreened_plasma_energy_of_free_electrons_eV": 7.82, "least_unscreened_plasma_energy_over_polarisations_eV": 7.22, "polarisation_of_plasmon_and_onset": "across c", "lowest_plasmon_eV": null, "interband_onset_eV": null, "reflectance_percent": {"450 nm": 75, "550 nm": 77, "633 nm": 79, "650 nm": 79}, "permittivity_at_633_nm": {"ε1": -20, "ε2": 14}, "interband_ε2": {"0.5 eV": 57, "0.75 eV": 46, "1 eV": 58, "1.25 eV": 25, "1.5 eV": 17, "2 eV": 13, "3 eV": 5.0, "5 eV": 4.0}, "plasmonic_quality_−ε1/ε2_at_633_nm": 1.4, "colour_CIELAB": {"L*": 90, "a*": 0, "b*": 2, "C*": 2}, "sunlight_absorbed_by_an_opaque_piece_percent": 19, "daylight_through_a_10_nm_film_percent": 27, "width_of_hyperbolic_range_eV": 0.0, "absorption_of_a_small_sphere_in_water_um2_per_um3": {"400 to 700 nm": 18, "700 to 1350 nm": 2.0}, "mean_interband_ε2_from_800_to_2500_nm": 42}, "ground_state": {"method": "r²SCAN", "program": "dft", "energy_above_hull_meV_per_atom": 30, "magnetic_order": "none"}, "notes_on_the_results": {"notes": ["The free electrons' plasma energy is 7.82 eV (8.1 across c and 7.2 along c). The plasmon is given for light polarised across c, where the crystal conducts best. That polarisation's ε₁ first rises through zero at 5.76 eV, but with an ε₂ of 4.1 that is too damped to count as a plasmon. With such a loss a zero counts only if its width is under a fifth of its energy, and this one's width is more than that energy. That polarisation has no plasmon up to 22 eV.", "Up to 8 eV, the mean ε₂ of the transitions between bands has a local peak of 67 at 0.6 eV. For light polarised across c, the ε₂ of the transitions between bands is already over 1 at 0.3 eV, the lowest energy that is looked at, so no onset is given.", "The absorption of a small sphere of it in water has no strong, clear peak between 0.5 and 5 eV, but rises to 95 μm² per μm³ by 5 eV. The sphere's plasmon needs ε₁ near −3.5 and a small ε₂.", "From 5.76 eV to 5.88 eV, ε₁ is negative for one polarisation and positive for another. But to count as hyperbolic it has to be larger in size than ε₂ in both, and no such range is 0.05 eV wide. Within that stretch it comes nearest at 5.84 eV, where ε is 0.02 + 4.2i across c and −0.06 + 3.7i along c.", "The remaining notes are on the crystal's structure and ground state.", "Another structure of this formula, one from Alexandria in space group Pmmn, lies 6 meV per atom below the crystal."]}, "run_times": {"this_property": ["r²SCAN single point with independent-particle optics (4 atoms, 864 k-points, 59 bands, k·p interpolation between the k-points): 51 s on 4 vCPUs (AMD EPYC)."]}}